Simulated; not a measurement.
{"formula": "NbRh", "space_group": "Pmma", "property": "surface energy and work function", "of": {"face": "(1 0 1)", "termination": "Rh, with Nb at 1.29 Å beneath it as cut"}, "method": {"name": "r²SCAN on a slab", "program": "dft", "known_error": "In our r²SCAN tests, work functions were 0.2 eV too low on average and up to 0.7 (37 faces of 16 crystals), and five elements' mean surface energies within 21% of measurement; compounds' are untested."}, "notes": ["The surface stress is rough: in our test on one face of a metal, it went from 0.8 to 1.9 N/m with the mesh and the thickness.", "The cut breaks 42.5 Nb–Rh (2.74 to 2.87 Å), 5.3 Nb–Nb (3.00 Å) and 5.3 Rh–Rh (2.93 Å) bonds per nm², for the two new faces together.", "The slab is bare and stoichiometric. A learned potential (PET-OMat) chose its cut and starting positions, from which r²SCAN relaxed it. A reconstruction may have been missed, and no other thickness was tried.", "The remaining notes are on the crystal's structure and ground state.", "A real form can lie above another if it is made at high pressure or temperature. DFT can also misrank two forms, as r²SCAN puts rutile above anatase, and hcp Co above bcc."], "caution": "The crystal's structure or ground state is in some doubt; see the notes after the results.", "values": {"surface_energy_J_per_m2": 2.67, "work_function_eV": 4.39, "tensile_surface_stress_averaged_over_directions_N_per_m": 2.5, "outer_atoms_move_out_from_slab_middle_A": {"Rh": -0.15}}, "structure": {"cell": {"a": 4.563, "b": 2.816, "c": 4.894}, "sites": [["Nb", "2e", 0.25, 0, 0.1992], ["Rh", "2f", 0.25, 0.5, 0.6884]], "relaxed_in": "r²SCAN", "starting_structure": "a measured one from the Crystallography Open Database", "slab": {"atoms": 20, "thickness_A": 16.7, "surface_cell": {"a": 2.82, "b": 6.69, "gamma": 90.0}}}, "ground_state": {"method": "r²SCAN", "program": "dft", "energy_above_hull_meV_per_atom": 25, "magnetic_order": "none", "kind_of_order_is_decided_in_this_method": false}, "notes_on_the_results": {"notes": ["The remaining notes are on the crystal's structure and ground state.", "Another structure of this formula, a measured one (COD 2310202) in space group P4/mmm, lies 25 meV per atom below the crystal."]}, "run_times": {"this_property": ["The learned potential PET-OMat, first guess at the structure, which DFT may not use (4 atoms): 8 s on 4 vCPUs (AMD EPYC).", "The learned potential PET-OMat, screening and relaxations of candidate slabs, 3 runs (at most 112 atoms): from 24 s (1 face) to 1.7 min (12 faces) on 16 vCPUs (AMD EPYC), summing to 2.5 min.", "r²SCAN relaxation in a fixed cell, 3 runs (cell with vacuum): from 8 s (12 atoms, 104 k-points, 4 steps) to 27 s (20 atoms, 78 k-points, 6 steps) on 16 vCPUs (AMD EPYC), summing to 55 s.", "r²SCAN single point, 3 runs (cell with vacuum): from 16 s (12 atoms, 240 k-points) to 22 s (20 atoms, 180 k-points) on 16 vCPUs (AMD EPYC), summing to 54 s.", "r²SCAN single point, 3 runs (4 atoms): from 19 s to 29 s (both of those: 3,600 k-points) on 4 vCPUs (AMD EPYC), summing to 68 s.", "Together these used 74 vCPU-minutes.", "These runs were for 3 cuts of its faces together."]}}